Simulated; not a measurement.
{"formula": "CsBr4Cl", "space_group": "I4_1/amd", "property": "relaxed structure and formation energy", "method": {"name": "r²SCAN+rVV10", "program": "dft"}, "notes": ["The hull is built from a list of measured and predicted phases of these elements, in the same method. Most of those were relaxed by a learned potential and then loosely by DFT, which in a few left the potential's cell as it was.", "The formation energy is relative to bcc Cs, solid Br₂ and Cl₂ molecules.", "Our list of phases has no other structure of this formula, so none was compared.", "The gap of a halide in r²SCAN+rVV10 is typically 25 to 35% too narrow, by our tests."], "values": {"formation_energy_eV_per_atom": -0.754, "energy_above_hull_meV_per_atom": 65, "cohesive_energy_eV_per_atom": 2.09, "band_gap_eV": 1.83, "gap_is_direct": true, "least_direct_gap_eV": 1.83, "density_g_per_cm3": 3.65, "volume_Å3_per_atom": 37.01, "magnetic_order": "none", "dimensions_of_bonding": 3, "is_polar": false, "nearest_neighbours_Å": {"Br–Br": 2.43, "Br–Cl": 2.75, "Cs–Br": 3.63}, "neighbours": {"Cs": "12 Br (4 at 3.63 and 8 at 4.14 Å)", "Br": "1 Br at 2.43 Å, 1 Cl at 2.75 Å (Br–Br–Cl 178°) and 3 Cs (1 at 3.63 and 2 at 4.14 Å)", "Cl": "4 Br at 2.75 Å"}, "lowest_mixture_of_other_formulas": [{"formula": "CsBr2Cl", "space_group": "Pnma", "share_of_atoms": 0.667, "formation_energy_eV_per_atom": -1.228, "structure_is_by_analogy": true}, {"formula": "Br2", "share_of_atoms": 0.333}], "energy_above_that_mixture_meV_per_atom": 65}, "structure": {"origin_choice": 2, "cell": {"a": 7.921, "c": 14.158}, "sites": [["Cs", "4a", 0, 0.75, 0.125], ["Br", "16h", 0, 0.0968, 0.6334], ["Cl", "4b", 0, 0.25, 0.375]], "relaxed_in": "r²SCAN+rVV10", "before_relaxation": {"source": "a calculated one from the Alexandria database", "space_group": "I4_1/amd", "origin_choice": 2, "cell": {"a": 7.994, "c": 16.081}, "sites": [["Cs", "4a", 0, 0.75, 0.125], ["Br", "16h", 0, 0.0964, 0.6517], ["Cl", "4b", 0, 0.25, 0.375]]}}, "notes_on_the_results": {"notes": ["DFT reaches this structure both by itself and after a learned potential has taken the relaxation's first steps. No distortion of lower symmetry was looked for, except any that an order of spins or orbitals brings, so the crystal may be unstable against one.", "The relaxed crystal is itself among the listed phases, one from Alexandria.", "No moments survive from a start with parallel spins.", "The band gap is direct, at the zone-boundary point k = (0.5, 0.5, 0.5). The conduction bands are as low at the zone-boundary point k = (0.5, 0.5, 0), to within 0.01 eV. Here k is in the reciprocal axes of the conventional cell."], "on_the_method": {"known_error": "On compounds with a large volume per atom in our tests, it missed measured formation enthalpies by 0.06 eV per atom and volumes by 1.7% on average. Its competing phases and elements may have used any of our builds. Put on one zero, their energies agreed within 0.13 meV per atom in nine of ten, but about one magnetic run in fifty ended in another state."}}, "run_times": {"relaxation_and_ground_state": ["The learned potential PET-MAD, first guess at the structure, which DFT may not use (12 atoms): 11 s on 4 vCPUs (AMD EPYC).", "r²SCAN+rVV10 single point, 2 runs (12 atoms, spin-polarised): 11 s (3×3×3 k-mesh) and 11 s (16 k-points) on 4 vCPUs (Intel Xeon).", "r²SCAN+rVV10 relaxation, 3 runs (12 atoms): from 12 s (16 k-points, 5 steps) to 19 s (3×3×3 k-mesh, 7 steps) on 4 vCPUs (Intel Xeon), summing to 48 s.", "r²SCAN+rVV10 relaxation (12 atoms, 5×5×5 k-mesh, 6 steps): 12 s on 16 vCPUs (Intel Xeon).", "r²SCAN+rVV10 single point with band energies (12 atoms, 3×3×3 k-mesh, bands at 41 k-points): 6 s on 16 vCPUs (Intel Xeon).", "r²SCAN+rVV10 single point with band energies, 4 runs (12 atoms, 3×3×3 k-mesh): from 8 s (bands at 1 k-point) to 16 s (bands at 22 k-points) on 4 vCPUs (Intel Xeon), summing to 50 s.", "Together these used 14 vCPU-minutes."]}}